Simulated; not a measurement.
{"formula": "Nb12MoSn3", "space_group": "Pmmm", "property": "Mössbauer parameters", "of": {"nucleus": "119Sn"}, "method": {"name": "r²SCAN", "program": "dft", "known_error": "In our tests its isomer shifts missed 27 measured ones by 0.12 mm/s on average, and its splittings were typically a quarter off, and too large for tin(II)."}, "notes": ["The parameters are for atoms at rest. Velocities are for the γ ray of 23.87 keV. The splitting has the sign of eQVzz, for the excited level's tabulated quadrupole moment Q of −132 mb (Stone, IAEA, INDC(NDS)-0833, 2021). A site's number counts its element's sites in the structure's order.", "The isomer shift is against CaSnO₃ or SnO₂, from the density at the nucleus by a straight line that is fitted to the measured shifts of 27 sites. How well it ranks similar crystals hasn't been tested.", "Spin–orbit coupling is left out, which can move the gradients at and beside Sn. In our tests it moved some heavy elements' by next to nothing, and Bi's in Bi₂Se₃ by over half."], "structure": {"cell": {"a": 5.273, "b": 5.287, "c": 10.543}, "sites": [["Nb", "2i", 0.2588, 0, 0], ["Nb", "2j", 0.249, 0, 0.5], ["Nb", "2r", 0, 0.5, 0.1175], ["Nb", "2r", 0, 0.5, 0.3715], ["Nb", "4v", 0.5, 0.2575, 0.2434], ["Mo", "1f", 0.5, 0.5, 0], ["Sn", "1h", 0.5, 0.5, 0.5], ["Sn", "2q", 0, 0, 0.25]], "relaxed_in": "r²SCAN", "starting_structure": "a calculated one from the Alexandria database"}, "values": {"sites": {"Sn1": {"isomer_shift_mm_per_s": 1.4, "quadrupole_splitting_mm_per_s": -0.13, "Vzz_1e21_V_per_m2": 1.47, "asymmetry": 0.8, "Vzz_axis": "along c"}, "Sn2": {"isomer_shift_mm_per_s": 1.43, "quadrupole_splitting_mm_per_s": -0.03, "Vzz_1e21_V_per_m2": 0.38, "asymmetry": 0.39, "Vzz_axis": "along b"}}, "mean_isomer_shift_mm_per_s": 1.42}, "ground_state": {"method": "r²SCAN", "program": "dft", "energy_above_hull_meV_per_atom": 0, "magnetic_order": "none"}, "notes_on_the_results": {"notes": ["By Löwdin's projections, Sn1's valence shell holds 1.19 s and 3.01 p electrons, of which the p orbital along the axis of Vzz holds 1.00 electrons, and the two across it 1.00 each on average; Sn2's valence shell holds 1.19 s and 3.02 p electrons, of which the p orbital along the axis of Vzz holds 1.00 electrons, and the two across it 1.01 each on average. These counts move charge from anions to cations, so they compare only between sites with like neighbours, and to about 0.03 electron. In our tests an imbalance of under 0.2 electron followed the gradient poorly. In a few test crystals an s electron was worth about +3.6 mm/s of shift, and a p electron −0.4."]}, "run_times": {"this_property": ["r²SCAN single point with electric field gradients, 2 runs (16 atoms): 15 s (294 k-points) and 20 s (648 k-points) on 16 vCPUs (AMD EPYC).", "r²SCAN single point (16 atoms, 294 k-points): 17 s on 16 vCPUs (AMD EPYC).", "Together these used 14 vCPU-minutes."]}}